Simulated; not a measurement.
{"formula": "MnH2CPO6", "space_group": "C2/m", "property": "magnetic ground state among collinear orders", "method": {"name": "r²SCAN+U (U = 1.7 eV on Mn)", "program": "dft", "known_error": "On oxides and halides with a U in our tests, it told rightly whether a magnet has a net moment or is an antiferromagnet in 158 of 184, missed measured ordered moments by 0.3 μB on average, and gave an order to 10 of 11 that really have none. Its competing phases and elements may have used one too. Put on one zero, their energies agreed within 0.13 meV per atom in nine of ten, but about one magnetic run in fifty ended in another state."}, "notes": ["The moments are spins alone, and a site's is that within a sphere whose radius is about 0.4 of its atom's shortest bond.", "A label such as O1 counts that element's sites, in the structure's order.", "In our tests on oxides of divalent Mn or Ni, the gap in r²SCAN with a U was mostly too narrow, by up to 1.8 eV."], "caution": "Some of these results are doubtful; see the notes after them.", "structure": {"cell": {"a": 5.999, "b": 15.053, "c": 5.517, "beta": 111.87}, "sites": [["Mn", "4g", 0, 0.1922, 0], ["H", "8j", 0.2213, 0.4049, 0.3228], ["C", "4i", 0.103, 0, 0.9478], ["P", "4h", 0, 0.329, 0.5], ["O", "8j", 0.1114, 0.2758, 0.7503], ["O", "8j", 0.1787, 0.0744, 0.9106], ["O", "8j", 0.2084, 0.39, 0.4926]], "relaxed_in": "r²SCAN+U (U = 1.7 eV on Mn)", "starting_structure": "a measured one from the Crystallography Open Database"}, "values": {"magnetic_order": "antiferromagnetic", "kind_of_order_is_decided_in_this_method": true, "net_moment_μB_per_formula_unit": 0.0, "site_moments_μB": {"Mn": [4.28, -4.28], "O1": [0.03, -0.03]}, "list_of_orders": [{"order": "the ground state's order (spins opposed in none of the Mn–Mn pairs at 3.47 Å, all at 5.49 Å, all at 5.52 Å and all at 5.79 Å)", "energy_meV_per_magnetic_atom": -3.2}, {"order": "spins opposed in none of the Mn–Mn pairs at 3.47 Å, none at 5.49 Å, none at 5.52 Å and all at 5.79 Å", "energy_meV_per_magnetic_atom": -2.2}, {"order": "spins opposed in half of the Mn–Mn pairs at 3.47 Å, half at 5.49 Å, none at 5.52 Å and all at 5.79 Å", "energy_meV_per_magnetic_atom": -2.0}, {"order": "spins opposed in half of the Mn–Mn pairs at 3.47 Å, half at 5.49 Å, all at 5.52 Å and all at 5.79 Å", "energy_meV_per_magnetic_atom": -2.0}, {"order": "spins opposed in all of the Mn–Mn pairs at 3.47 Å, all at 5.49 Å, none at 5.52 Å and all at 5.79 Å", "energy_meV_per_magnetic_atom": -1.6}, {"order": "parallel spins", "energy_meV_per_magnetic_atom": 0}]}, "ground_state": {"method": "r²SCAN+U", "program": "dft", "energy_above_hull_meV_per_atom": 25}, "notes_on_the_results": {"notes": ["By their coarse meshes of k-points, the list's energies can be several meV off.", "Spins are parallel out to 3.47 Å, and opposed in all of the Mn–Mn pairs at 5.49 Å and in all at 5.52 Å.", "This is the lowest state found from 12 collinear starts. The list's distances and energies, per Mn, are from rougher runs with fewer k-points, on the structure relaxed from parallel spins. With the full k-points, and relaxed only where that promised a gain, this state lies 3.2 meV per Mn below parallel spins. Relaxing this order promised next to no gain, so its structure is the one to which the parallel start relaxed. The list leaves out further states, from −1.0 up."]}}